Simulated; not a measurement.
{"formula": "Ag3Cr2O8", "space_group": "Cmce", "property": "plasma frequency and Fermi velocity", "method": {"name": "r²SCAN", "program": "The DFT code and BoltzTraP2 26.3.1", "known_error": "In our tests on 28 metals, its plasma frequencies missed the measured ones by 13% in the median and were mostly too high, most of all in the magnets Fe and FeSn, at 1.7 and 2.6 times the measured."}, "notes": ["BoltzTraP2 interpolated the bands from 1918 irreducible k-points. The sums over the Fermi surface are at 300 K, without spin–orbit coupling. The plasma frequency is Drude's, unscreened. All electrons are taken to have one mean free path λ, which isn't calculated. Correlations that make electrons heavier are left out.", "These are the figures of the magnetic order that is given, and can change much with that order.", "The remaining notes are on the crystal's structure and ground state.", "Without a U, r²SCAN can turn an insulating oxide or halide with moments into a metal.", "r²SCAN can give a metal moments that are too large, or that the real one lacks, and can choose the wrong order."], "caution": "The crystal's structure or ground state is in some doubt; see the notes after the results.", "structure": {"cell": {"a": 6.709, "b": 12.321, "c": 8.462}, "sites": [["Ag", "4a", 0, 0, 0], ["Ag", "8e", 0.25, 0.1289, 0.25], ["Cr", "8f", 0, 0.1288, 0.614], ["O", "8f", 0, 0.0222, 0.7357], ["O", "8f", 0, 0.2423, 0.7163], ["O", "16g", 0.203, 0.1238, 0.5038]], "relaxed_in": "r²SCAN", "starting_structure": "a calculated one from the Alexandria database"}, "values": {"plasma_frequency_eV": 0.72, "rms_fermi_velocity_1e5_m_per_s": 1.0, "resistivity_times_mean_free_path_1e-16_ohm_m2": 108, "lowest_plasma_frequency_eV": 0.29, "highest_plasma_frequency_eV": 1.07, "resistivity_times_mean_free_path_along_best_axis_1e-16_ohm_m2": 55.2, "resistivity_times_mean_free_path_along_worst_axis_1e-16_ohm_m2": 480, "spin_polarisation_of_current_percent": -67}, "ground_state": {"method": "r²SCAN", "program": "dft", "energy_above_hull_meV_per_atom": 23, "magnetic_order": "ferromagnetic", "kind_of_order_is_decided_in_this_method": false}, "notes_on_the_results": {"notes": ["The plasma frequency is 1.07 eV along a, 0.58 along c and 0.29 along b, with a root mean square of 0.72.", "The resistivity times λ is 55.2 × 10⁻¹⁶ Ω m² along a, 130 along c and 480 along b, with a harmonic mean of 108.", "The mean plasma frequency is 0.30 eV for the majority spin and 0.66 eV for the minority spin, which add in squares. In these sums the two spins have 0.06 and 0.21 states per eV and atom, with root-mean-square velocities of 0.84 and 1.04 × 10⁵ m/s. With one relaxation time, the current's spin polarisation is 67%, in favour of the minority spin.", "The remaining notes are on the crystal's structure and ground state.", "The magnetic order is undecided, since the lowest states are too close to rank with confidence.", "The ground state's Fermi level lies about 0.5 eV below a gap of about 1.2 eV, with 2 holes between them for every 26 atoms."]}, "run_times": {"this_property": ["r²SCAN single point with band energies, 16 runs (26 atoms, 240 k-points, spin-polarised): from 45 s (bands at 51 k-points) to 2.2 min (bands at 320 k-points) on 16 vCPUs (AMD EPYC), summing to 22 min.", "BoltzTraP2, band interpolation and Boltzmann transport, 5 runs (26 atoms, 13 bands): from 4 s (117 irreducible k-points) to 21 s (1,918 irreducible k-points) on 4 vCPUs (Intel Xeon), summing to 42 s.", "Together these used 5.9 vCPU-hours."]}}